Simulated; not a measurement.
{"material": "amorphous SiO₂/largely crystalline HfO₂ with an oxide layer of 75% Dy and 25% Ce", "family": "dipole layers between amorphous silica and largely crystalline hafnia", "design": {"dopant": "Ce", "codopant": "Dy", "share": 75}, "added_cations_1e14_per_cm2": {"Ce": 1.81, "Dy": 5.44}, "method": "Learned potentials made this structure. NEP89 quenched the two films, and PET-MAD relaxed them, and then, with every mass set to 25 u, melted the middle of the stack at 5000 K, held it at 3200 K for 4.5 ps, cooled it to 1400 K in 9 ps and then to 100 K, and relaxed it. r²SCAN in our DFT code at 500 eV (PAW, Γ point, dipole correction) then relaxed it for up to 12 steps, towards 0.12 eV/Å. Atoms tagged 0 stayed where the potentials put them, and those tagged 2 moved as one body. The undoped stacks' and crystalline oxides' values were calculated beforehand in our DFT code, with the same PAW files. A threshold shift is the vacuum step of a blank, which is the same stack with a layer of HfO₂, less this stack's. The learned potential is poor for open 4f shells, so it melted Y in place of Dy, and only the DFT relaxation tells the two apart. There Dy is trivalent, with its 4f electrons held in the core, so their levels are left out of the gap.", "check_against_measurements": "This method missed its check: for six elements, differences between mean shifts were 0.32 V off, where 0.25 was allowed and predicting no change gives 0.44. That supports a large change's direction, and not its size. The other quantities are unchecked. No measured shift was compared for Ce. Measured with Dy alone, in other stacks: about −0.25 V from a 1 nm cap, of which an unknown share reached the interface (Van Elshocht et al., Journal of Vacuum Science and Technology B 27, 209, 2009).", "limits": "There is no silicon channel, gate metal or fixed charge, and the layer was put at the interface by hand. The potentials have no explicit long-range electrostatics. PET-MAD's energies favour large dipoles more than r²SCAN's do, so it probably exaggerates differences between layers. The slab's free faces can set its gap. The melt's height is fixed by an assumed volume for each oxide, which the added thickness mostly repeats.", "note": "This is one small glass. Its step scatters from glass to glass by 0.6 to 1.2 V, depending on the layer, so only the mean of many is a prediction. A state's shares are as our DFT code divides it among the atoms, and another division would give other shares.", "caution": "Some of these results are doubtful; see the notes after them.", "zero_of_the_shifts": "The blank only adds HfO₂ to HfO₂, which should shift nothing, yet its vacuum step lies 0.26 ± 0.05 V from that of the stack with no layer, for an unknown cause. So the zero of these shifts is unsure by about that much, and those from the blank were mostly more negative than the measured ones.", "threshold_shift_of_all_cells_V": {"mean": -0.515, "standard_error": 0.065, "cells": 123, "mean_from_the_stack_with_no_layer": -0.246}, "r2SCAN": {"vacuum_step_hafnia_less_silica_eV": 0.741, "slab_gap_eV": 0.7, "highest_filled_state_shares": {"O": 0.95, "Si": 0.0, "Hf": 0.04, "Dy": 0.0, "Ce": 0.0}, "lowest_empty_state_shares": {"O": 0.04, "Si": 0.0, "Hf": 0.0, "Dy": 0.0, "Ce": 0.96}, "threshold_shift_V": -2.381, "largest_force_left_eV_per_angstrom": 0.101, "dopants": {"Ce": {"effective_coordination_number": 4.6, "oxygen_bond_angstrom": 2.217, "share_of_its_oxygens_on_Si": 0.2, "share_of_its_oxygens_on_Hf": 0.8}, "Dy": {"effective_coordination_number": 4.92, "oxygen_bond_angstrom": 2.261, "share_of_its_oxygens_on_Si": 0.52, "share_of_its_oxygens_on_Hf": 0.59}}, "Si_O_Si_bridges": 40, "oxygens_on_one_Si": 16, "O_O_bonds": 0}, "HSE06_on_that_structure": {"vacuum_step_hafnia_less_silica_eV": 0.76, "slab_gap_eV": 2.131}, "structure_from_the_learned_potentials": {"cell_angstrom": [10.5, 10.5, 29.0], "elements": "O O Si O Si O Si O O O O Si O Si O O Si O O O O O O Si O O O O Si O O O Si Si Si O O Si O O Si O Si O O Si Si O O Si O Si Si O Si Si O O O O O O O O O O O Si O O Si Si O O Hf Hf O O O Hf Hf O O O O Hf Hf O Hf O Hf Hf O O O O O O O Hf Hf O O O O O O O O O Hf Hf O O O Hf Hf O O Hf O Hf O O O O Hf O Hf Hf O Hf Hf O O O O O Hf O Hf O O O O O O Dy O O Ce Ce Dy O O O Dy O Dy O O O Dy O Dy", "tags": "000011001110110101010000001100001000010110110011101011110100011001001010111221221112122122212111212211112111122112121222212221112221122212121221111111111111111111111", "positions_angstrom": [[2.664, 7.051, 7.353], [5.564, 3.476, 7.824], [6.219, 0.589, 6.854], [2.446, 10.055, 8.764], [2.732, 1.267, 15.545], [6.643, 10.291, 10.115], [6.163, 3.412, 6.324], [1.375, 8.033, 5.32], [6.434, 10.443, 12.923], [6.742, 6.86, 9.968], [0.179, 7.448, 12.153], [8.824, 4.387, 7.142], [5.36, 6.224, 12.019], [5.303, 2.464, 11.235], [7.292, 1.156, 7.966], [2.565, 4.161, 12.005], [5.41, 6.345, 5.83], [4.096, 7.026, 9.727], [6.736, 7.254, 5.521], [8.894, 1.144, 10.318], [0.376, 8.959, 7.572], [8.032, 5.595, 7.822], [9.531, 3.603, 8.382], [0.558, 3.048, 8.404], [3.46, 4.846, 8.402], [6.916, 9.828, 6.12], [2.065, 0.185, 14.498], [4.71, 0.953, 11.256], [0.179, 8.973, 5.973], [4.008, 6.889, 5.136], [3.392, 2.081, 8.424], [5.607, 4.732, 5.506], [1.194, 3.895, 11.298], [7.649, 8.38, 6.312], [3.836, 6.4, 8.28], [9.908, 4.815, 6.001], [5.872, 1.86, 5.857], [9.658, 10.374, 11.183], [5.21, 6.528, 7.429], [1.307, 7.684, 9.713], [3.054, 6.27, 15.592], [7.77, 8.082, 7.922], [5.342, 7.192, 10.763], [9.291, 6.888, 9.84], [9.162, 8.438, 5.674], [3.307, 0.58, 7.802], [7.963, 6.843, 8.909], [10.31, 0.356, 12.554], [0.229, 9.954, 10.06], [0.934, 4.253, 5.896], [0.884, 7.895, 16.093], [4.21, 3.451, 8.688], [7.42, 1.077, 9.593], [3.266, 7.013, 17.026], [1.115, 9.152, 9.0], [5.753, 10.18, 11.497], [0.987, 2.714, 5.274], [4.517, 3.476, 10.272], [1.383, 4.032, 7.425], [1.86, 5.415, 5.262], [4.829, 0.07, 7.55], [1.109, 2.968, 9.914], [6.79, 2.402, 10.408], [2.594, 0.757, 6.347], [7.766, 3.491, 6.342], [5.481, 3.091, 12.698], [0.278, 0.039, 5.467], [2.464, 6.873, 5.733], [5.165, 8.694, 11.359], [0.528, 1.597, 7.656], [0.243, 6.864, 10.635], [1.073, 1.298, 6.126], [6.124, 2.159, 17.545], [0.504, 5.261, 10.696], [10.239, 1.647, 19.558], [2.449, 8.686, 23.443], [0.979, 8.689, 22.05], [7.319, 7.906, 16.872], [8.95, 8.697, 21.842], [2.451, 1.684, 23.442], [1.332, 7.334, 18.0], [2.275, 8.779, 18.93], [5.018, 3.64, 20.169], [1.303, 10.438, 23.864], [4.792, 0.373, 20.081], [2.45, 5.182, 23.44], [10.367, 3.436, 22.327], [3.073, 3.541, 17.59], [7.704, 5.188, 23.427], [3.748, 6.935, 23.813], [5.113, 6.937, 22.337], [8.221, 2.597, 17.162], [3.747, 10.435, 23.818], [1.842, 1.56, 19.407], [9.933, 8.49, 18.003], [8.312, 1.265, 18.706], [8.95, 1.687, 21.845], [9.676, 3.74, 15.51], [0.982, 5.185, 22.044], [5.111, 10.436, 22.34], [6.399, 5.049, 19.684], [8.337, 1.302, 15.62], [10.132, 10.259, 20.209], [10.235, 2.662, 17.767], [3.696, 8.69, 21.857], [8.028, 4.076, 18.815], [7.984, 6.589, 19.509], [10.483, 3.536, 20.251], [5.632, 5.18, 17.846], [6.225, 8.688, 22.044], [5.114, 3.436, 22.337], [4.89, 3.663, 16.73], [8.21, 2.669, 13.28], [6.228, 1.685, 22.05], [8.346, 5.289, 12.494], [10.369, 6.937, 22.326], [8.968, 8.524, 19.737], [9.0, 6.94, 23.795], [6.557, 10.434, 23.862], [7.702, 8.688, 23.429], [8.953, 5.189, 21.842], [9.235, 7.571, 16.28], [1.303, 3.437, 23.864], [8.999, 10.439, 23.806], [3.699, 1.683, 21.856], [6.769, 3.652, 15.532], [1.053, 3.995, 16.823], [8.262, 6.39, 14.87], [7.705, 1.686, 23.433], [10.365, 10.439, 22.33], [3.748, 3.432, 23.813], [3.114, 0.022, 18.834], [6.3, 0.502, 18.834], [6.228, 5.188, 22.043], [6.558, 3.44, 23.858], [1.306, 6.934, 23.858], [9.503, 8.591, 14.448], [8.998, 3.438, 23.798], [8.222, 4.468, 14.42], [3.699, 5.183, 21.857], [9.649, 5.278, 19.326], [0.981, 1.688, 22.048], [6.559, 6.938, 23.857], [1.7, 5.372, 15.626], [4.266, 5.127, 15.34], [2.996, 7.102, 14.196], [1.562, 2.454, 15.502], [8.69, 3.493, 11.37], [2.784, 0.588, 17.003], [5.335, 6.786, 20.041], [5.701, 7.734, 18.098], [8.452, 7.583, 12.882], [6.472, 1.578, 14.367], [0.13, 3.218, 12.318], [8.61, 9.177, 11.48], [10.454, 7.006, 20.122], [2.758, 3.695, 19.815], [1.394, 5.193, 18.659], [1.281, 8.643, 14.102], [4.23, 1.994, 15.282], [7.159, 9.271, 19.305], [9.934, 5.875, 17.36], [4.135, 4.948, 13.114], [5.037, 9.844, 17.782], [10.253, 1.787, 14.194]]}, "structure_after_r2SCAN": {"cell_angstrom": [10.5, 10.5, 29.0], "elements": "O O Si O Si O Si O O O O Si O Si O O Si O O O O O O Si O O O O Si O O O Si Si Si O O Si O O Si O Si O O Si Si O O Si O Si Si O Si Si O O O O O O O O O O O Si O O Si Si O O Hf Hf O O O Hf Hf O O O O Hf Hf O Hf O Hf Hf O O O O O O O Hf Hf O O O O O O O O O Hf Hf O O O Hf Hf O O Hf O Hf O O O O Hf O Hf Hf O Hf Hf O O O O O Hf O Hf O O O O O O Dy O O Ce Ce Dy O O O Dy O Dy O O O Dy O Dy", "tags": "000011001110110101010000001100001000010110110011101011110100011001001010111221221112122122212111212211112111122112121222212221112221122212121221111111111111111111111", "positions_angstrom": [[2.664, 7.051, 7.353], [5.564, 3.476, 7.824], [6.219, 0.589, 6.854], [2.446, 10.055, 8.764], [2.6, 1.232, 15.285], [6.527, 10.261, 10.025], [6.163, 3.412, 6.324], [1.375, 8.033, 5.32], [6.39, 10.459, 12.811], [6.734, 6.881, 9.953], [0.124, 7.422, 12.065], [8.824, 4.387, 7.142], [5.402, 6.247, 12.019], [5.256, 2.44, 11.202], [7.292, 1.156, 7.966], [2.537, 4.046, 11.978], [5.41, 6.345, 5.83], [4.082, 7.007, 9.731], [6.736, 7.254, 5.521], [8.841, 1.092, 10.265], [0.376, 8.959, 7.572], [8.032, 5.595, 7.822], [9.531, 3.603, 8.382], [0.558, 3.048, 8.404], [3.46, 4.846, 8.402], [6.916, 9.828, 6.12], [2.02, 0.126, 14.233], [4.618, 0.948, 11.184], [0.179, 8.973, 5.973], [4.008, 6.889, 5.136], [3.392, 2.081, 8.424], [5.607, 4.732, 5.506], [1.162, 3.844, 11.278], [7.649, 8.38, 6.312], [3.836, 6.4, 8.28], [9.908, 4.815, 6.001], [5.872, 1.86, 5.857], [9.59, 10.308, 11.105], [5.21, 6.528, 7.429], [1.312, 7.669, 9.671], [2.86, 6.227, 15.387], [7.77, 8.082, 7.922], [5.33, 7.196, 10.754], [9.306, 6.832, 9.78], [9.162, 8.438, 5.674], [3.307, 0.58, 7.802], [7.958, 6.84, 8.902], [10.197, 0.249, 12.496], [0.232, 9.956, 10.029], [0.934, 4.253, 5.896], [0.721, 7.827, 15.844], [4.21, 3.451, 8.688], [7.365, 1.028, 9.579], [3.063, 6.946, 16.828], [1.12, 9.148, 8.994], [5.667, 10.181, 11.426], [0.987, 2.714, 5.274], [4.512, 3.508, 10.262], [1.383, 4.032, 7.425], [1.86, 5.415, 5.262], [4.829, 0.07, 7.55], [1.104, 2.919, 9.895], [6.729, 2.352, 10.364], [2.594, 0.757, 6.347], [7.766, 3.491, 6.342], [5.426, 3.077, 12.651], [0.278, 0.039, 5.467], [2.464, 6.873, 5.733], [5.087, 8.692, 11.325], [0.528, 1.597, 7.656], [0.25, 6.82, 10.574], [1.073, 1.298, 6.126], [5.942, 2.075, 17.208], [0.569, 5.237, 10.63], [10.048, 1.582, 19.275], [2.213, 8.636, 23.112], [0.742, 8.639, 21.718], [7.135, 7.912, 16.554], [8.713, 8.647, 21.511], [2.215, 1.634, 23.111], [1.117, 7.29, 17.784], [2.075, 8.749, 18.657], [4.801, 3.591, 19.817], [1.067, 10.387, 23.532], [4.602, 0.277, 19.786], [2.214, 5.132, 23.109], [10.131, 3.385, 21.996], [2.889, 3.49, 17.36], [7.468, 5.138, 23.096], [3.512, 6.885, 23.482], [4.877, 6.887, 22.006], [8.044, 2.593, 16.946], [3.511, 10.385, 23.487], [1.644, 1.497, 19.116], [9.742, 8.493, 17.711], [8.105, 1.238, 18.446], [8.714, 1.637, 21.514], [9.523, 3.746, 15.276], [0.746, 5.135, 21.713], [4.875, 10.386, 22.008], [6.199, 5.031, 19.426], [8.204, 1.285, 15.402], [9.91, 10.197, 19.885], [10.055, 2.6, 17.482], [3.459, 8.64, 21.526], [7.815, 4.041, 18.524], [7.774, 6.548, 19.216], [10.274, 3.48, 19.934], [5.46, 5.185, 17.576], [5.989, 8.638, 21.712], [4.878, 3.386, 22.006], [4.708, 3.63, 16.541], [8.092, 2.646, 13.087], [5.991, 1.635, 21.719], [8.301, 5.258, 12.264], [10.132, 6.887, 21.994], [8.745, 8.482, 19.434], [8.764, 6.89, 23.464], [6.321, 10.384, 23.53], [7.466, 8.638, 23.098], [8.717, 5.138, 21.511], [9.057, 7.546, 16.044], [1.067, 3.387, 23.532], [8.762, 10.389, 23.474], [3.463, 1.633, 21.525], [6.614, 3.659, 15.321], [0.89, 3.938, 16.572], [8.086, 6.367, 14.595], [7.469, 1.635, 23.102], [10.129, 10.389, 21.999], [3.511, 3.382, 23.482], [2.92, -0.023, 18.565], [6.101, 0.442, 18.536], [5.991, 5.138, 21.712], [6.322, 3.39, 23.527], [1.07, 6.884, 23.527], [9.348, 8.555, 14.217], [8.762, 3.388, 23.467], [8.068, 4.426, 14.196], [3.463, 5.132, 21.525], [9.447, 5.226, 19.047], [0.745, 1.638, 21.717], [6.323, 6.888, 23.525], [1.526, 5.307, 15.351], [4.096, 5.096, 15.178], [2.886, 7.078, 14.003], [1.4, 2.389, 15.255], [8.658, 3.452, 11.212], [2.61, 0.547, 16.738], [5.128, 6.756, 19.732], [5.48, 7.691, 17.781], [8.346, 7.521, 12.699], [6.303, 1.561, 14.282], [0.044, 3.178, 12.233], [8.524, 9.107, 11.25], [10.26, 6.973, 19.778], [2.528, 3.614, 19.573], [1.179, 5.127, 18.38], [1.185, 8.622, 13.907], [4.072, 1.988, 15.046], [6.95, 9.215, 18.97], [9.715, 5.858, 17.096], [4.104, 4.922, 13.014], [4.839, 9.81, 17.466], [10.056, 1.737, 14.072]]}, "notes_on_the_results": {"known_limit": "Where our DFT code holds a lanthanide's 4f shell in the core, it uses pslibrary's PAW files with an added f projector. That projector was set by agreement with VASP, so a repeat in VASP isn't wholly independent. "}, "run_times": ["melt and quench of 2 cells with the learned potential PET-MAD, 64 runs (165 atoms): 2,135 to 6,013 s each on 4 vCPUs (AMD EPYC, Intel Xeon).", "r²SCAN relaxation in our DFT code, 128 runs (165 atoms): 300 to 4,334 s each on 16 vCPUs (AMD EPYC, Intel Xeon).", "HSE06 single point in our DFT code, 4 runs (165 atoms): 596 to 1,143 s each on 16 vCPUs (AMD EPYC, Intel Xeon)."]}